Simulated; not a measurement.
{"formula": "Sc3Sn", "space_group": "Pm-3m", "property": "orbital make-up of the electronic states", "method": {"name": "r²SCAN, with Löwdin's projections of the states", "program": "our DFT code", "known_error": "In our tests on 61 crystals, our DFT code and VASP agreed within 0.05 eV on a centre and 1 point on a share nine times in ten, but another choice of orbitals often changes a share by 10 to 60% of itself, and typically moves a centre by 0.1 eV, or by 0.3 for an early metal's d and 0.7 for a metal's p."}, "notes": ["Our DFT code projects the states on free atoms' orbitals, made orthogonal by Löwdin's method, and our own script averages over energy, so counts and shares are approximate.", "A shell's centre is the mean energy of the middle 80% of its filled states, over all its element's atoms, and its marks are the means around their 10% and 90% points. Its count includes its share of the bonds, so a formally empty shell has one too.", "Energies are from the Fermi level, and states are counted down to −17 eV. A shell may have gaps between its marks, so its centre is a mean and needn't be a level. Weight in a distant band can pull a mark far out, and the centre too.", "Densities of states are of both spins, and are converged to about 5%, except beside narrow peaks and in dips. Those at the Fermi level are averaged over about 0.1 eV, so beside a steep edge they take in its tail.", "The rest of the states lies in shells that aren't named, such as most elements' outer s, or in no orbital, as between the atoms. Most metals' empty p shells aren't projected on, so their neighbours' counts and shares take in part of that weight.", "The d shell of Sc is wide enough to take in part of the neighbours' states, so its weight in the filled states and at the Fermi level can be too high.", "These states are calculated without spin–orbit coupling, which would split Sn 5p.", "The remaining notes are on the crystal's structure and ground state.", "r²SCAN can give a metal moments that are too large, or that the real one lacks, and can choose the wrong order."], "caution": "The crystal's structure or ground state is in some doubt; see the notes after the results.", "structure": {"cell": {"a": 4.516}, "sites": [["Sc", "3c", 0, 0.5, 0.5], ["Sn", "1a", 0, 0, 0]], "relaxed_in": "r²SCAN", "starting_structure": "a calculated one from the Materials Project"}, "values": {"filled_shells": {"Sc 3d": {"electrons_per_atom": 1.9, "centre_eV": -1.29, "lower_mark_eV": -3.7, "upper_mark_eV": -0.3}, "Sn 5s": {"electrons_per_atom": 1.4, "centre_eV": -7.94, "lower_mark_eV": -8.5, "upper_mark_eV": -6.0}, "Sn 5p": {"electrons_per_atom": 3.5, "centre_eV": -2.64, "lower_mark_eV": -4.1, "upper_mark_eV": -1.3}}, "states_at_the_fermi_level_per_eV_per_atom": 0.63, "mean_states_per_eV_per_atom_in_ranges_from_the_fermi_level": {"−1.5 to 0 eV": 0.73, "−0.3 to 0 eV": 0.63, "0 to 0.3 eV": 0.69, "0 to 1.5 eV": 1.04}, "shares_at_the_fermi_level_percent": {"Sc 3d": 84, "Sn 5p": 6, "the rest": 10}, "states_at_the_fermi_level_per_eV_per_atom_of_its_element": {"Sc 3d": 0.7, "Sn 5s": 0.004, "Sn 5p": 0.16}}, "ground_state": {"method": "r²SCAN", "program": "our DFT code", "energy_above_hull_meV_per_atom": 7, "magnetic_order": "ferromagnetic"}, "notes_on_the_results": {"notes": ["Within 1.5 eV of the Fermi level the density of states, per eV and atom and averaged over about 0.1 eV, is highest (1.48) at +0.95 eV. Within 1.5 eV of the Fermi level it is lowest (0.54) at −1.20 eV.", "The remaining notes are on the crystal's structure and ground state.", "The crystal lies 7 meV per atom above another structure of this formula, one from the Materials Project in space group P6_3/mmc."]}, "run_times": {"this_property": ["Our DFT code, r²SCAN single point with density of states (4 atoms, 8×8×8 k-mesh, 15×15×15 k-mesh for the density of states, spin-polarised): 29 s on 4 vCPUs (AMD EPYC)."]}}